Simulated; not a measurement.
{"formula": "Ag2HgSiTe4", "space_group": "I-42m", "property": "dielectric response", "method": {"name": "r²SCAN perturbation theory for the field, and r²SCAN+rVV10 finite displacements for the vibrations, at 0 K", "program": "dft", "known_error": "In our tests against measurements, in r²SCAN, electronic permittivities were typically 5% off (81 crystals)."}, "notes": ["The remaining notes are on the crystal's structure and ground state.", "r²SCAN+rVV10 puts Cu's and Ag's filled d levels too high, so such a compound's gap is typically 0.6 to 1.1 eV too narrow, and can close.", "With spin–orbit coupling a gap in r²SCAN+rVV10 is usually too narrow, so it needn't be nearer the real one than the gap without."], "caution": "Some of these results are doubtful; see the notes after them.", "structure": {"cell": {"a": 6.278, "c": 12.58}, "sites": [["Ag", "4d", 0, 0.5, 0.25], ["Hg", "2a", 0, 0, 0], ["Si", "2b", 0, 0, 0.5], ["Te", "8i", 0.2271, 0.2271, 0.378]], "relaxed_in": "r²SCAN+rVV10", "starting_structure": "a calculated one, made by putting other elements into a structure from the Materials Project or the Crystallography Open Database and relaxing it with the learned potential PET-OMat"}, "values": {"static_permittivity": null, "electronic_permittivity": null, "ionic_permittivity": null, "refractive_index": null, "principal_refractive_indices": null, "birefringence": null, "reflectance_below_the_gap": null, "electronic_polarisability_Å3_per_formula_unit": null, "static_permittivity_tensor": null, "electronic_permittivity_tensor": null, "born_charges_e": null, "infrared_active_frequencies_cm-1": null, "permittivity_that_each_adds": null, "other_optical_frequencies_cm-1": null, "highest_polar_longitudinal_frequency_cm-1": null}, "ground_state": {"method": "r²SCAN+rVV10", "program": "dft", "energy_above_hull_meV_per_atom": 15, "magnetic_order": "none"}, "notes_on_the_results": {"notes": ["The numbers that follow are only as calculated, and are too unsure to count as results. In r²SCAN+rVV10 the least direct gap is only 0.23 eV, which is too small for us to rely on the response to a field.", "Electronic permittivity ε∞, with the ions held: 12.70 in the plane of a and b and 11.48 along c, with a mean of 12.29. Well below the gap and above the vibrations, the mean gives a refractive index of 3.506, and the birefringence is 0.175, with the lower index for a field along c. The least direct gap is only 0.23 eV in r²SCAN, whose gaps are usually too narrow, so the electronic permittivity and the figures that follow from it may be too large. In our tests r²SCAN's ε∞ was 7% above measurement in GaAs, but 29% in Cu₂O, whose band edge has d states.", "Born charges in e, as means over directions: Ag +1.17, Hg +3.02 (principal values +2.06, +3.50 and +3.50), Si +2.35 (principal values +1.84, +2.61 and +2.61), Te −1.93 (principal values −3.19, −1.53 and −1.06).", "Static permittivity, with the ions free and the cell held: 19.5 in the plane of a and b and 13.6 along c, with a mean of 17.5. Of the 5.22 that the ions add to the mean permittivity, 1.74 comes from the vibration at 97 cm⁻¹ (kinetic energy 38% Te, 34% Hg and 27% Ag), 1.53 from that at 17 cm⁻¹ (40% Hg, 32% Te and 28% Ag) and 0.63 from that at 58 cm⁻¹ (53% Ag and 41% Te). The polar vibrations' mean frequency, weighted by what each adds and taken over inverse squares, is 30 cm⁻¹.", "Optical vibrations at Γ, without the longitudinal shift, in cm⁻¹: 17* (×2), 33, 41*, 58* (×2), 97* (×2), 114*, 123, 123, 129*, 134* (×2), 142* (×2), 149, 158, 321* (×2), 350*. Those marked * are infrared-active. The lowest optical vibration's kinetic energy is 40% Hg, 32% Te and 28% Ag, and the highest one's 89% Si and 11% Te. With the field that a long polar wave brings, the highest frequency in any direction is 354 cm⁻¹.", "The lowest frequency is too near zero to tell whether the crystal would distort, since for such a vibration a real one under 20 cm⁻¹ can't be told from an imaginary one.", "Spin–orbit coupling closes the gap in r²SCAN+rVV10, so these values, which leave it out, may be far off."]}, "run_times": {"this_property": ["r²SCAN+rVV10 finite-difference Γ-point phonons with their ground state, 2 runs (8 atoms): 52 s (147 k-points) and 3.1 min (600 k-points) on 16 vCPUs (AMD EPYC).", "r²SCAN DFPT permittivity and Born charges with their ground state (8 atoms, 147 k-points, 10×10×10 k-mesh for the density and further k-points of its own for the field's response): 61 s on 16 vCPUs (AMD EPYC).", "Together these used 80 vCPU-minutes."]}}